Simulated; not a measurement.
{"series": "Ta through monolayer 1H-MoS₂ with one S vacancy in the upper face, under biaxial tension", "what_changes": "the strain", "about": "These values are gathered from the members' own records, and the series may have further members that aren't given here. A pair of members is compared in the methods that have both. The methods disagree on it if two put it in opposite orders, each by more than any stated margin, and it's otherwise too close to tell if one is within that margin. Signs are counted likewise. A percentage is null where the mean size is within the margin. Agreement between methods doesn't show that they're right.", "quantities": [{"quantity": "the barrier for one neutral atom to pass through, from where it lands on the upper face (0 where it falls into the opening; a low one can hide a deep trap, as it leaves out the energy to get away), in eV", "methods_and_checks": ["Plane-wave PAW DFT in our DFT code, on a neutral, free-standing sheet. r²SCAN+rVV10 (in TaS₂ and NbS₂, rev-vdW-DF2) relaxed the minima and paths, which the learned potential PET-MAD-S 1.6 proposed, and the other functionals are single points at its structures. The barriers are unchecked, as we found no measured one for a metal's passage through a known opening. Against related measurements, mostly on supported sheets or bulk crystals, r²SCAN+rVV10 missed two of our marks. Taking a top under the free atom's energy plus 0.3 eV as passable, it gave 4 of 5 reported outcomes (3 of them inferred with DFT's help), but not the only one that was blocked, Au at bilayer silica. For K on graphene it gave a binding 46% (0.46 eV) stronger, and a height just over 7% lower, than those on graphite, against marks of 25% and 7%. It met our marks on 6 bond lengths in graphene's holes (1.2% off on average; 4 are EXAFS fits of N-doped carbon powders) and on adatoms' sites and magnetism (5 of 6 right, but not Co's site). The search can miss a lower path or minimum. A second one, with other random starts and twice the effort, moved 5 of 58 random cases' barriers by over 0.1 eV: one down by 0.4 eV (53%), and four up by 8 to 14%. Another learned potential led DFT to a barrier over 0.1 eV lower in 2 of 27 (by 4 to 5%), and to such a deeper minimum in 1 of 28 (by 7% of its binding). Cells about twice as large moved 10 barriers by 0.05 eV on average (1.5% of their mean, but 45% of the smallest), and their binding energies by up to 7%, though the cases that depend most on the k-mesh weren't among them. In 4 cases VASP, on the same structures, differed by up to 0.02 eV in the barrier (at most 8%) and up to 0.13 eV in the binding energy (29% of that one)."], "members": [{"member": "0%", "note": "On the way from below the atom meets a trap, out of which it has to climb about 2.8 eV in r²SCAN+rVV10, more than the barrier from that side.", "r²SCAN+rVV10": 3.59, "HSE06+rVV10": 3.75, "rev-vdW-DF2": 3.44, "RPBE": 3.32}, {"member": "2%", "note": "On the way from below the atom meets a trap, out of which it has to climb about 1.7 eV in r²SCAN+rVV10, more than the barrier from that side.", "r²SCAN+rVV10": 2.78, "HSE06+rVV10": 2.37, "rev-vdW-DF2": 2.88, "RPBE": 3.0}, {"member": "4%", "note": "On the way from below the atom meets a trap, out of which it has to climb about 2.0 eV in r²SCAN+rVV10, more than the barrier from that side. A negative barrier means that those single points put the top's structure under the landing's, so that they show no barrier at that structure. In r²SCAN+rVV10 the opening holds the atom 3.2 eV more tightly than the perfect sheet does, so getting away costs more than passing.", "r²SCAN+rVV10": 2.0, "HSE06+rVV10": 1.79, "rev-vdW-DF2": 2.0, "RPBE": 2.04}, {"member": "6%", "r²SCAN+rVV10": 1.29, "HSE06+rVV10": 1.25, "rev-vdW-DF2": 1.28, "RPBE": 1.35}], "agreement": {"margin": 0.1, "all methods": {"on_each_member's_sign": {"agree": 4, "disagree": 0}, "on_each_pair's_order": {"agree": 6, "disagree": 0}}, "HSE06+rVV10 against r²SCAN+rVV10": {"on_each_member's_sign": {"agree": 4, "disagree": 0}, "on_each_pair's_order": {"agree": 6, "disagree": 0}, "mean_difference": -0.125, "mean_absolute_difference_as_percent_of_the_mean_size": 8.5, "mean_absolute_difference_in_changes_between_members_as_percent_of_their_mean_size": 24.5}, "rev-vdW-DF2 against r²SCAN+rVV10": {"on_each_member's_sign": {"agree": 4, "disagree": 0}, "on_each_pair's_order": {"agree": 6, "disagree": 0}, "mean_difference": -0.015, "mean_absolute_difference_as_percent_of_the_mean_size": 2.7, "mean_absolute_difference_in_changes_between_members_as_percent_of_their_mean_size": 9.9}, "RPBE against r²SCAN+rVV10": {"on_each_member's_sign": {"agree": 4, "disagree": 0}, "on_each_pair's_order": {"agree": 6, "disagree": 0}, "mean_difference": 0.0125, "mean_absolute_difference_as_percent_of_the_mean_size": 6.1, "mean_absolute_difference_in_changes_between_members_as_percent_of_their_mean_size": 19.4}}}, {"quantity": "the atom's binding energy in the deepest minimum that was found at the opening with the sheet's atoms in their places, from the free atom (positive where it binds), in eV", "methods_and_checks": ["Plane-wave PAW DFT in our DFT code, on a neutral, free-standing sheet. r²SCAN+rVV10 (in TaS₂ and NbS₂, rev-vdW-DF2) relaxed the minima and paths, which the learned potential PET-MAD-S 1.6 proposed, and the other functionals are single points at its structures. The barriers are unchecked, as we found no measured one for a metal's passage through a known opening. Against related measurements, mostly on supported sheets or bulk crystals, r²SCAN+rVV10 missed two of our marks. Taking a top under the free atom's energy plus 0.3 eV as passable, it gave 4 of 5 reported outcomes (3 of them inferred with DFT's help), but not the only one that was blocked, Au at bilayer silica. For K on graphene it gave a binding 46% (0.46 eV) stronger, and a height just over 7% lower, than those on graphite, against marks of 25% and 7%. It met our marks on 6 bond lengths in graphene's holes (1.2% off on average; 4 are EXAFS fits of N-doped carbon powders) and on adatoms' sites and magnetism (5 of 6 right, but not Co's site). The search can miss a lower path or minimum. A second one, with other random starts and twice the effort, moved 5 of 58 random cases' barriers by over 0.1 eV: one down by 0.4 eV (53%), and four up by 8 to 14%. Another learned potential led DFT to a barrier over 0.1 eV lower in 2 of 27 (by 4 to 5%), and to such a deeper minimum in 1 of 28 (by 7% of its binding). Cells about twice as large moved 10 barriers by 0.05 eV on average (1.5% of their mean, but 45% of the smallest), and their binding energies by up to 7%, though the cases that depend most on the k-mesh weren't among them. In 4 cases VASP, on the same structures, differed by up to 0.02 eV in the barrier (at most 8%) and up to 0.13 eV in the binding energy (29% of that one)."], "members": [{"member": "0%", "note": "In r²SCAN+rVV10 a minimum with an atom of the sheet out of its place lies 0.67 eV deeper.", "r²SCAN+rVV10": 6.29, "HSE06+rVV10": 6.46, "rev-vdW-DF2": 6.22, "RPBE": 5.28}, {"member": "2%", "r²SCAN+rVV10": 6.52, "HSE06+rVV10": 6.72, "rev-vdW-DF2": 6.47, "RPBE": 5.5}, {"member": "4%", "r²SCAN+rVV10": 6.91, "HSE06+rVV10": 7.37, "rev-vdW-DF2": 6.72, "RPBE": 5.7}, {"member": "6%", "r²SCAN+rVV10": 7.32, "HSE06+rVV10": 7.47, "rev-vdW-DF2": 7.49, "RPBE": 6.5}], "agreement": {"margin": 0.1, "all methods": {"on_each_member's_sign": {"agree": 4, "disagree": 0}, "on_each_pair's_order": {"agree": 5, "disagree": 0, "too_close_to_tell": 1}}, "HSE06+rVV10 against r²SCAN+rVV10": {"on_each_member's_sign": {"agree": 4, "disagree": 0}, "on_each_pair's_order": {"agree": 5, "disagree": 0, "too_close_to_tell": 1}, "mean_difference": 0.245, "mean_absolute_difference_as_percent_of_the_mean_size": 3.6, "mean_absolute_difference_in_changes_between_members_as_percent_of_their_mean_size": 27.6}, "rev-vdW-DF2 against r²SCAN+rVV10": {"on_each_member's_sign": {"agree": 4, "disagree": 0}, "on_each_pair's_order": {"agree": 6, "disagree": 0}, "mean_difference": -0.035, "mean_absolute_difference_as_percent_of_the_mean_size": 1.8, "mean_absolute_difference_in_changes_between_members_as_percent_of_their_mean_size": 31.6}, "RPBE against r²SCAN+rVV10": {"on_each_member's_sign": {"agree": 4, "disagree": 0}, "on_each_pair's_order": {"agree": 6, "disagree": 0}, "mean_difference": -1.01, "mean_absolute_difference_as_percent_of_the_mean_size": 15.0, "mean_absolute_difference_in_changes_between_members_as_percent_of_their_mean_size": 33.9}}}]}